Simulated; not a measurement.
{"formula": "In2O3", "space_group": "Ia-3", "property": "the elastic constants, and the bulk, shear and Young's moduli", "method": {"name": "small strains, starting from the crystal as relaxed in r²SCAN", "program": "VASP 6.6.1", "run_in": "r²SCAN", "as_run": ["VASP strained the relaxed crystal, in r²SCAN."], "in_general": "The cell is strained slightly along each independent direction, its atoms are relaxed, and the elastic constants are read from the stresses, in the ground state's own method and magnetic order. The moduli are Hill's means for a dense polycrystal at 0 K. They say how a perfect crystal gives at first, and nothing of when it yields or breaks. Our DFT code, VASP or ABINIT gives the forces and stresses, and our own scripts fit the constants to them. Outside our DFT code they also relax the atoms, and they correct VASP's stress for its cutoff."}, "notes": ["VASP strained the relaxed crystal, in r²SCAN."], "structure": {"cell": {"a": 10.159}, "sites": [["In", "8a", 0, 0, 0], ["In", "24d", 0.2839, 0, 0.25], ["O", "48e", 0.0953, 0.1401, 0.6322]], "relaxed_in": "r²SCAN", "starting_structure": "a measured one from the Crystallography Open Database"}, "values": {"bulk_modulus_in_GPa": 168, "shear_modulus_in_GPa": 64, "Young's_modulus_in_GPa": 171}, "notes_on_the_results": {"notes": ["Elastic constants in GPa (atoms relaxed under strains of about 1%): C₁₁ = 252, C₁₂ = 125, C₄₄ = 65.1.", "A polycrystal, by Hill's mean: bulk modulus 168 GPa, shear modulus 64.4 GPa, Young's modulus 171 GPa, Poisson's ratio 0.33."]}, "run_times": {"this_calculation": ["The learned potential PET-OMat, finite-difference Hessian to precondition DFT's relaxation, 3 runs (40 atoms): 10 to 12 s each on 4 vCPUs (Intel Xeon), summing to 34 s.", "VASP, r²SCAN relaxation in a fixed cell for the elastic constants, 3 runs (40 atoms, 32 k-points): from 29 min (3 steps) to 70 min (4 steps) on 16 vCPUs, summing to 2.5 h.", "Together these used 40 vCPU-hours."]}}